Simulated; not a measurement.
{"material": "TaCo₂Ga on AlN(0001)", "family": "contacts to nitride semiconductors", "design": {"semiconductor": "AlN", "face": "(0001)", "contact": "TaCo2Ga"}, "name": "TaCo₂Ga on AlN(0001)", "semiconductor": "AlN", "semiconductor_face": "(0001)", "contact": "TaCo2Ga", "contact_structure": "relaxed from COD 1524886", "contact_space_group": "Fm-3m", "spin": "parallel moments", "terminating_element": null, "segregated_element": null, "method": "Periodic cells of alternating semiconductor and contact, each with two interfaces and its own orientation of the contact, which takes the strain. The learned potential PET-MAD chose each cell's endings and arrangement. Our DFT code then relaxed all but the semiconductor's middle in r²SCAN (PAW, 480 eV). A barrier joins r²SCAN's Fermi level to the bulk's HSE06 band edges through the electrostatic potential in that middle, with spin–orbit coupling in the valence edge. It is the named face's, and the interface energy is the mean of that face's and the opposite one's. The interface energy is against the bulk semiconductor and the strained contact, whose strain energy is the learned potential's, at the chemical potentials given, which are in the middle of any range that is left free, and against the pure element for any added atoms. That with no reservoir has each cell at the potentials that favour it least, of those that the two crystals allow. A relaxation has settled once its forces are under 0.12 eV/Å and the next step promises under 0.03 eV, or once they are under 0.35 eV/Å and two steps have gained under 0.03 eV.", "check_against_measurements": {"summary": "This method failed its comparison with measurements on such contacts. Against published electron barriers of 13 contacts on GaN and AlN, it was 1.16 eV off (root mean square), though studies of n-type and p-type layers differ by more than that among themselves. Within one study, the difference between two contacts was 1.00 eV off, which is worse than the 0.42 eV of predicting none. AlGaN₂, BN, most compounds and interface energies are unchecked. That comparison came before the search was made to favour stoichiometric faces, and a rerun of most of its cases was still worse than predicting none. The calculated gaps of GaN and AlN are 3.15 and 5.61 eV, against a measured 3.43 (Liu et al., MRS Proceedings) and 6.02 (Physical Review B 82, 075208, 2010). So these values are this method's, and aren't known to be a real contact's.", "properties": {}}, "notes": ["with one cell, the barrier is that of the arrangement found, and another search could give a different one", "on this polar face the barrier is rough, as the potential's slope in the semiconductor's middle is followed in a straight line to the face", "every interface is clean and at 0 K; the search lets the outer 3 to 4 Å of each crystal mix, which for a reactive metal can take up most or all of the contact, as that may be only 11 Å thick", "the search is short and can miss the lowest arrangement, and the barriers have no image lowering or band bending", "the k-mesh is shifted to leave out the zone's centre, so states at a band's very edge aren't sampled; a negative barrier means that the Fermi level lies in the band, and its size is rough", "VASP supplied the band edges' small steps from the k-mesh to the true extrema, and the spin–orbit shift", "in choosing the cells, any more or less N than a stoichiometric face has was priced at whichever end of the semiconductor's range of chemical potentials favours it least", "the learned potential has no spin; in r²SCAN the moments were set parallel and no other order was tried, though the real crystal may be antiferromagnetic or nonmagnetic", "the search could add or remove outer atoms, so the element that meets the contact needn't be the one that usually ends this face"], "caution": "Some of these results are doubtful; see the notes after them.", "electron_barrier_eV": 2.4, "hole_barrier_eV": 3.21, "hse06_band_gap_eV": 5.61, "interface_energy_J_per_m2": 2.8, "interface_energy_with_no_reservoir_J_per_m2": 2.91, "values_are": "means over the cells", "cells_without_a_result": 0, "barrier_standard_error_eV": 0.27, "barrier_standard_error_is": "from the 0.27 eV by which such a contact's cells usually scatter", "chemical_potentials_against_the_elements_eV": {"Al": -1.63, "N": -1.63, "Ta": -0.51, "Co": -0.26, "Ga": -0.51}, "cells": [{"contact_face": "(111)", "contact_strains_percent": [-1.7, -1.7], "area_angstrom2": 58.5, "formula": "Al63Co29Ga16N63Ta16", "electron_barrier_eV": 2.4, "hole_barrier_eV": 3.21, "interface_energy_J_per_m2": 2.8, "rough_electron_barrier_at_the_opposite_face_eV": 2.32, "k_mesh": [4, 4, 1], "largest_force_eV_per_angstrom": 0.443, "relaxation_settled": false, "thickest_mixed_layer_angstrom": 0.0, "contact_atoms": 61, "contact_atoms_over_3.6_angstrom_from_the_semiconductors": 44, "structure_from_the_learned_potential": {"lattice_angstrom": [[-1.553, 8.069, 0.0], [-6.212, -5.38, 0.0], [-1.008, -1.379, 36.585]], "species": ["Co", "Co", "Co", "Co", "Ga", "Ga", "Ga", "Ga", "Co", "Co", "Co", "Co", "Ta", "Ta", "Ta", "Ta", "N", "N", "N", "N", "N", "N", "N", "Al", "Al", "Al", "Al", "Al", "Al", "Al", "N", "N", "N", "N", "N", "N", "N", "Al", "Al", "Al", "Al", "Al", "Al", "Al", "N", "N", "N", "N", "N", "N", "N", "Al", "Al", "Al", "Al", "Al", "Al", "Al", "N", "N", "N", "N", "N", "N", "N", "Al", "Al", "Al", "Al", "Al", "Al", "Al", "N", "N", "N", "N", "N", "N", "N", "Al", "Al", "Al", "Al", "Al", "Al", "Al", "N", "N", "N", "N", "N", "N", "N", "Al", "Al", "Al", "Al", "Al", "Al", "Al", "N", "N", "N", "N", "N", "N", "N", "Al", "Al", "Al", "Al", "Al", "Al", "Al", "N", "N", "N", "N", "N", "N", "N", "Al", "Al", "Al", "Al", "Al", "Al", "Al", "N", "N", "N", "N", "N", "N", "N", "Al", "Al", "Al", "Al", "Al", "Al", "Al", "Co", "Co", "Ga", "Ga", "Ga", "Ga", "Co", "Co", "Co", "Ta", "Ta", "Ta", "Ta", "Co", "Co", "Co", "Co", "Ga", "Ga", "Ga", "Ga", "Co", "Co", "Co", "Co", "Ta", "Ta", "Ta", "Ta", "Co", "Co", "Co", "Co", "Ga", "Ga", "Ga", "Ga", "Co", "Co", "Co", "Co", "Ta", "Ta", "Ta", "Ta"], "cartesian_positions_angstrom": [[-4.441, -2.754, -14.921], [-1.241, 0.041, -14.791], [-2.097, 4.055, -14.715], [-5.126, 1.315, -14.474], [-6.681, 3.142, -13.883], [-3.689, 5.948, -13.781], [-5.995, -0.904, -13.743], [-2.839, 1.813, -13.664], [-1.363, 6.308, -13.213], [-0.488, 2.199, -13.23], [-4.378, 3.687, -13.162], [-3.717, -0.278, -12.53], [-4.454, -2.645, -12.314], [-1.103, 0.065, -12.137], [-2.242, 4.216, -12.076], [-5.444, 1.282, -11.954], [-2.991, -0.027, -10.48], [-1.606, 2.848, -10.304], [-4.76, 2.546, -10.268], [-4.628, -2.714, -10.299], [-3.011, 5.258, -10.291], [-0.11, 0.009, -10.269], [-6.179, 0.132, -10.229], [-3.091, 1.795, -9.76], [-4.612, -0.85, -9.776], [-6.283, -3.526, -9.757], [-4.612, 4.373, -9.742], [-1.581, -1.033, -9.63], [-1.448, 4.538, -9.507], [-6.328, 1.863, -9.487], [-4.643, -0.89, -7.853], [-3.099, 1.777, -7.84], [-6.225, -3.578, -7.842], [-4.646, 4.46, -7.834], [-1.568, -0.923, -7.778], [-1.524, 4.498, -7.684], [-6.247, 1.814, -7.672], [-4.654, -2.695, -7.228], [-3.114, -0.001, -7.182], [-1.555, 2.676, -7.173], [-4.642, 2.687, -7.17], [-3.119, 5.361, -7.143], [-0.04, 0.028, -7.138], [-6.175, 0.001, -7.124], [-4.658, -2.692, -5.32], [-6.197, -0.004, -5.257], [-3.109, -0.001, -5.296], [-4.649, 2.691, -5.286], [-0.014, 0.009, -5.267], [-1.556, 2.681, -5.288], [-3.114, 5.378, -5.27], [-6.211, -3.579, -4.672], [-1.553, 4.479, -4.674], [-4.652, -0.906, -4.669], [-6.211, 1.798, -4.675], [-1.56, -0.896, -4.666], [-3.106, 1.79, -4.669], [-4.665, 4.481, -4.673], [-6.212, -3.586, -2.781], [-1.553, 4.483, -2.781], [-4.659, -0.897, -2.781], [-6.212, 1.793, -2.781], [-1.553, -0.897, -2.781], [-3.106, 1.793, -2.781], [-4.659, 4.483, -2.781], [-4.659, -2.69, -2.193], [-6.212, 0.0, -2.193], [-3.106, 0.0, -2.193], [-4.659, 2.69, -2.193], [0.0, 0.0, -2.193], [-1.553, 2.69, -2.193], [-3.106, 5.38, -2.193], [-4.659, -2.69, -0.294], [-6.212, 0.0, -0.294], [-3.106, 0.0, -0.294], [-4.659, 2.69, -0.294], [0.0, 0.0, -0.294], [-1.553, 2.69, -0.294], [-3.106, 5.38, -0.294], [-6.212, -3.586, 0.294], [-1.553, 4.483, 0.294], [-4.659, -0.897, 0.294], [-6.212, 1.793, 0.294], [-1.553, -0.897, 0.294], [-3.106, 1.793, 0.294], [-4.659, 4.483, 0.294], [-6.212, -3.586, 2.193], [-1.553, 4.483, 2.193], [-4.659, -0.897, 2.193], [-6.212, 1.793, 2.193], [-1.553, -0.897, 2.193], [-3.106, 1.793, 2.193], [-4.659, 4.483, 2.193], [-4.659, -2.69, 2.781], [-6.212, 0.0, 2.781], [-3.106, 0.0, 2.781], [-4.659, 2.69, 2.781], [0.0, 0.0, 2.781], [-1.553, 2.69, 2.781], [-3.106, 5.38, 2.781], [-4.656, -2.691, 4.691], [-6.212, 0.0, 4.692], [-3.108, -0.001, 4.687], [-4.658, 2.694, 4.692], [0.003, -0.001, 4.687], [-1.553, 2.693, 4.687], [-3.109, 5.378, 4.692], [-6.213, -3.585, 5.254], [-1.556, 4.486, 5.262], [-4.66, -0.899, 5.262], [-6.208, 1.794, 5.262], [-1.552, -0.896, 5.254], [-3.106, 1.793, 5.255], [-4.659, 4.483, 5.274], [-6.219, -3.583, 7.163], [-3.103, 1.787, 7.164], [-1.547, -0.889, 7.163], [-4.664, -0.904, 7.184], [-6.2, 1.794, 7.184], [-1.558, 4.493, 7.184], [-4.658, 4.484, 7.211], [-1.559, 2.691, 7.726], [-3.101, -0.005, 7.726], [-6.208, -5.371, 7.724], [-6.211, 0.001, 7.731], [-4.681, -2.699, 7.747], [-4.638, 2.678, 7.748], [-3.104, 5.406, 7.748], [-1.579, 2.71, 9.642], [-7.734, 2.706, 9.637], [-3.11, -0.031, 9.641], [-6.213, 0.001, 9.677], [-4.705, -2.721, 9.692], [-4.608, 2.667, 9.693], [-3.112, 5.436, 9.692], [-4.66, 4.484, 10.149], [-4.656, -0.935, 10.218], [-1.59, 4.503, 10.218], [-6.181, 1.816, 10.216], [-6.282, -3.609, 10.31], [-3.05, 1.744, 10.308], [-1.538, -0.821, 10.305], [-6.213, -0.005, 11.881], [-1.561, 0.893, 12.562], [-0.76, 3.205, 12.575], [-3.962, 0.442, 12.579], [-1.514, 7.104, 12.552], [-4.655, 4.469, 12.684], [-4.659, -1.771, 13.475], [-2.316, 4.904, 13.482], [-5.462, 2.228, 13.478], [-3.019, 2.562, 14.003], [-5.578, -4.052, 13.961], [-2.282, -1.22, 13.964], [-6.211, -0.008, 14.311], [-4.666, 4.485, 15.044], [-0.763, 3.153, 15.154], [-1.544, 7.159, 15.067], [-3.908, 0.424, 15.165], [-5.399, 2.25, 15.904], [-2.345, 4.894, 15.903], [-4.636, -1.824, 15.939], [-1.56, 0.897, 15.778], [-6.172, -0.038, 16.89], [-3.08, 2.652, 16.704], [-5.463, -4.072, 16.527], [-2.29, -1.334, 16.544], [-0.724, 3.1, 17.641], [-3.849, 0.386, 17.655], [-1.533, 7.153, 17.526], [-4.679, 4.502, 17.586], [-5.408, 2.198, 18.434], [-2.295, 4.912, 18.424], [-4.655, -1.794, 18.693], [-1.513, 0.853, 18.317], [-6.189, -0.019, 19.399], [-3.085, 2.667, 19.293], [-5.407, -4.064, 19.213], [-2.309, -1.374, 19.259], [-0.695, 3.124, 20.244], [-3.885, 0.359, 20.279], [-1.552, 7.174, 20.026], [-4.665, 4.482, 20.198], [-1.552, 0.883, 20.921], [-4.643, -1.817, 21.227], [-2.277, 4.919, 20.97], [-5.416, 2.18, 21.002]]}, "structure_relaxed_in_r2scan": {"lattice_angstrom": [[-1.553, 8.069, 0.0], [-6.212, -5.38, 0.0], [-0.955, -1.384, 36.618]], "species": ["Co", "Co", "Co", "Co", "Ga", "Ga", "Ga", "Ga", "Co", "Co", "Co", "Co", "Ta", "Ta", "Ta", "Ta", "N", "N", "N", "N", "N", "N", "N", "Al", "Al", "Al", "Al", "Al", "Al", "Al", "N", "N", "N", "N", "N", "N", "N", "Al", "Al", "Al", "Al", "Al", "Al", "Al", "N", "N", "N", "N", "N", "N", "N", "Al", "Al", "Al", "Al", "Al", "Al", "Al", "N", "N", "N", "N", "N", "N", "N", "Al", "Al", "Al", "Al", "Al", "Al", "Al", "N", "N", "N", "N", "N", "N", "N", "Al", "Al", "Al", "Al", "Al", "Al", "Al", "N", "N", "N", "N", "N", "N", "N", "Al", "Al", "Al", "Al", "Al", "Al", "Al", "N", "N", "N", "N", "N", "N", "N", "Al", "Al", "Al", "Al", "Al", "Al", "Al", "N", "N", "N", "N", "N", "N", "N", "Al", "Al", "Al", "Al", "Al", "Al", "Al", "N", "N", "N", "N", "N", "N", "N", "Al", "Al", "Al", "Al", "Al", "Al", "Al", "Co", "Co", "Ga", "Ga", "Ga", "Ga", "Co", "Co", "Co", "Ta", "Ta", "Ta", "Ta", "Co", "Co", "Co", "Co", "Ga", "Ga", "Ga", "Ga", "Co", "Co", "Co", "Co", "Ta", "Ta", "Ta", "Ta", "Co", "Co", "Co", "Co", "Ga", "Ga", "Ga", "Ga", "Co", "Co", "Co", "Co", "Ta", "Ta", "Ta", "Ta"], "cartesian_positions_angstrom": [[-4.487, -2.691, -14.85], [-1.34, 0.044, -14.694], [-2.156, 4.062, -14.659], [-5.231, 1.355, -14.629], [-6.752, 3.148, -13.841], [-3.738, 5.928, -13.794], [-6.064, -0.889, -13.781], [-2.93, 1.825, -13.698], [-1.398, 6.313, -13.171], [-0.572, 2.213, -13.154], [-4.45, 3.676, -13.139], [-3.767, -0.345, -12.817], [-4.528, -2.669, -12.279], [-1.184, 0.081, -12.096], [-2.301, 4.19, -12.067], [-5.416, 1.263, -12.02], [-2.996, -0.02, -10.427], [-1.614, 2.839, -10.253], [-4.751, 2.543, -10.234], [-4.628, -2.696, -10.258], [-3.016, 5.261, -10.249], [-0.126, 0.011, -10.228], [-6.156, 0.127, -10.224], [-3.097, 1.79, -9.738], [-4.601, -0.835, -9.758], [-6.288, -3.529, -9.755], [-4.613, 4.367, -9.749], [-1.587, -1.025, -9.611], [-1.438, 4.542, -9.524], [-6.322, 1.859, -9.523], [-4.641, -0.889, -7.82], [-3.1, 1.777, -7.8], [-6.224, -3.577, -7.817], [-4.649, 4.462, -7.814], [-1.571, -0.924, -7.742], [-1.52, 4.501, -7.677], [-6.25, 1.814, -7.676], [-4.653, -2.695, -7.229], [-3.113, 0.0, -7.173], [-1.554, 2.681, -7.18], [-4.649, 2.685, -7.183], [-3.117, 5.357, -7.152], [-0.036, 0.026, -7.15], [-6.176, 0.007, -7.136], [-4.658, -2.691, -5.305], [-6.197, -0.001, -5.251], [-3.11, -0.002, -5.274], [-4.653, 2.692, -5.278], [-0.013, 0.009, -5.26], [-1.554, 2.684, -5.276], [-3.112, 5.376, -5.262], [-6.211, -3.579, -4.68], [-1.551, 4.48, -4.684], [-4.654, -0.905, -4.676], [-6.211, 1.799, -4.684], [-1.558, -0.898, -4.676], [-3.106, 1.792, -4.679], [-4.665, 4.481, -4.681], [-6.212, -3.586, -2.781], [-1.553, 4.483, -2.781], [-4.659, -0.897, -2.781], [-6.212, 1.793, -2.781], [-1.553, -0.897, -2.781], [-3.106, 1.793, -2.781], [-4.659, 4.483, -2.781], [-4.659, -2.69, -2.193], [-6.212, 0.0, -2.193], [-3.106, 0.0, -2.193], [-4.659, 2.69, -2.193], [0.0, 0.0, -2.193], [-1.553, 2.69, -2.193], [-3.106, 5.38, -2.193], [-4.659, -2.69, -0.294], [-6.212, 0.0, -0.294], [-3.106, 0.0, -0.294], [-4.659, 2.69, -0.294], [0.0, 0.0, -0.294], [-1.553, 2.69, -0.294], [-3.106, 5.38, -0.294], [-6.212, -3.586, 0.294], [-1.553, 4.483, 0.294], [-4.659, -0.897, 0.294], [-6.212, 1.793, 0.294], [-1.553, -0.897, 0.294], [-3.106, 1.793, 0.294], [-4.659, 4.483, 0.294], [-6.212, -3.586, 2.193], [-1.553, 4.483, 2.193], [-4.659, -0.897, 2.193], [-6.212, 1.793, 2.193], [-1.553, -0.897, 2.193], [-3.106, 1.793, 2.193], [-4.659, 4.483, 2.193], [-4.659, -2.69, 2.781], [-6.212, 0.0, 2.781], [-3.106, 0.0, 2.781], [-4.659, 2.69, 2.781], [0.0, 0.0, 2.781], [-1.553, 2.69, 2.781], [-3.106, 5.38, 2.781], [-4.656, -2.692, 4.684], [-6.211, -0.0, 4.684], [-3.107, -0.002, 4.68], [-4.657, 2.692, 4.684], [0.003, -0.001, 4.68], [-1.553, 2.692, 4.68], [-3.108, 5.379, 4.684], [-6.213, -3.586, 5.268], [-1.555, 4.485, 5.272], [-4.658, -0.9, 5.271], [-6.208, 1.795, 5.271], [-1.551, -0.896, 5.267], [-3.105, 1.791, 5.267], [-4.658, 4.482, 5.283], [-6.22, -3.585, 7.165], [-3.101, 1.784, 7.164], [-1.544, -0.89, 7.164], [-4.66, -0.906, 7.176], [-6.201, 1.795, 7.176], [-1.558, 4.489, 7.176], [-4.657, 4.482, 7.2], [-1.56, 2.69, 7.756], [-3.1, -0.008, 7.754], [-6.205, -5.374, 7.756], [-6.211, -0.0, 7.748], [-4.678, -2.7, 7.768], [-4.638, 2.676, 7.769], [-3.102, 5.402, 7.769], [-1.576, 2.705, 9.653], [-7.735, 2.702, 9.652], [-3.105, -0.032, 9.649], [-6.21, -0.001, 9.642], [-4.702, -2.726, 9.682], [-4.603, 2.666, 9.683], [-3.111, 5.436, 9.683], [-4.657, 4.482, 10.182], [-4.657, -0.937, 10.241], [-1.586, 4.502, 10.247], [-6.174, 1.812, 10.245], [-6.277, -3.61, 10.346], [-3.05, 1.744, 10.348], [-1.537, -0.827, 10.347], [-6.207, -0.004, 11.84], [-1.55, 0.89, 12.664], [-0.733, 3.207, 12.55], [-3.963, 0.43, 12.549], [-1.504, 7.092, 12.545], [-4.655, 4.473, 12.646], [-4.641, -1.78, 13.386], [-2.314, 4.899, 13.374], [-5.457, 2.23, 13.377], [-3.045, 2.598, 13.975], [-5.529, -4.055, 13.976], [-2.282, -1.266, 13.976], [-6.206, -0.009, 14.245], [-4.652, 4.472, 15.011], [-0.762, 3.138, 15.086], [-1.542, 7.156, 15.073], [-3.888, 0.428, 15.085], [-5.416, 2.256, 15.866], [-2.35, 4.91, 15.864], [-4.628, -1.829, 15.874], [-1.548, 0.889, 15.811], [-6.198, -0.021, 16.809], [-3.085, 2.662, 16.624], [-5.449, -4.057, 16.632], [-2.306, -1.337, 16.638], [-0.768, 3.114, 17.602], [-3.864, 0.43, 17.599], [-1.548, 7.163, 17.575], [-4.653, 4.476, 17.567], [-5.43, 2.218, 18.448], [-2.315, 4.921, 18.454], [-4.656, -1.797, 18.52], [-1.542, 0.872, 18.438], [-6.204, -0.015, 19.349], [-3.1, 2.68, 19.301], [-5.426, -4.047, 19.26], [-2.322, -1.36, 19.294], [-0.746, 3.129, 20.198], [-3.889, 0.411, 20.19], [-1.555, 7.176, 20.151], [-4.67, 4.483, 20.146], [-1.569, 0.887, 21.013], [-4.647, -1.798, 21.124], [-2.33, 4.917, 21.013], [-5.414, 2.222, 21.026]]}}], "notes_on_the_results": {"notes": ["the relaxation of cell 1 stopped before it had settled, so those values aren't a fully relaxed interface's", "the search could add or remove atoms at the chemical potentials given, as if from a reservoir, and the interface energy includes what that gained; had the two crystals been their only source, with pure elements left over, the same cells would give 2.91 J/m², or less if those elements reacted in turn"]}, "run_times": ["structure search with the learned potential PET-MAD (187 atoms): 696 s on 16 vCPUs (Intel Xeon).", "r²SCAN relaxation in our DFT code (187 atoms): 4,502 s on 16 vCPUs (Intel Xeon).", "r²SCAN single point in our DFT code (187 atoms): 5,286 s on 16 vCPUs (Intel Xeon)."]}